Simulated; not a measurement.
{"formula": "Pb3CuGe5O14", "space_group": "C2/c", "property": "relaxed structure and formation energy", "method": {"name": "r²SCAN+U (U = 3 eV on Cu)", "program": "dft", "known_error": "On oxides, oxysalts and halides of mono- and divalent Cu in our tests, each left out of the fit of its elements' energies, it missed measured formation enthalpies by 0.02 eV per atom on average. Its competing phases and elements may have used any of our builds. Put on one zero, their energies agreed within 0.13 meV per atom in nine of ten, but about one magnetic run in fifty ended in another state."}, "notes": ["A learned potential took the relaxation's first steps, and DFT finished it. No distortion of lower symmetry was looked for, except any that an order of spins or orbitals brings, so the crystal may be unstable against one.", "The values with spin–orbit coupling rest on a further run, with no atom moved and the spins started along c. All the others leave it out. In our tests on four compounds of Pb, formation energies lay 0.12 eV per atom below measured enthalpies on average without the coupling, and 0.03 below with it.", "The hull is built from a list of measured and predicted phases of these elements, in the same method. Most of those were relaxed by a learned potential and then loosely by DFT, which in a few left the potential's cell as it was.", "The energies of the metals with a U, and of O₂, F₂ and Cl₂, each have a shift that is fitted to measured formation enthalpies.", "A label such as Pb1 counts that element's sites, in the structure's order.", "The formation energy is relative to fcc Pb, Cu's fitted energy, diamond Ge and O₂'s fitted energy.", "Our list of phases has no other structure of this formula, so none was compared.", "In our tests on ten oxides and oxychlorides of divalent Cu, the gap in r²SCAN with a U missed measured ones by 0.4 eV on average, and was from 1.0 too narrow to 0.4 too wide.", "r²SCAN+U can choose the wrong magnetic order, or give one to a crystal that really has none.", "Where Cu is beyond divalent, the gap and the moments can be false: r²SCAN with a U gave both to LaCuO₃, whose films are paramagnetic metals (Wang et al., arXiv:2504.07369, 2025)."], "caution": "Some of these results are doubtful; see the notes after them.", "structure": {"cell": {"a": 17.993, "b": 8.176, "c": 10.417, "beta": 124.25}, "sites": [["Pb", "4e", 0, 0.3517, 0.25], ["Pb", "8f", 0.1861, 0.0321, 0.4388], ["Cu", "4a", 0, 0, 0], ["Ge", "4e", 0, 0.7869, 0.25], ["Ge", "8f", 0.124, 0.2959, 0.654], ["Ge", "8f", 0.1622, 0.3173, 0.133], ["O", "8f", 0.0553, 0.3797, 0.707], ["O", "8f", 0.064, 0.0642, 0.7144], ["O", "8f", 0.0772, 0.172, 0.4877], ["O", "8f", 0.0968, 0.195, 0.9689], ["O", "8f", 0.1508, 0.2727, 0.2826], ["O", "8f", 0.1528, 0.4719, 0.5861], ["O", "8f", 0.227, 0.2242, 0.8182]], "relaxed_in": "r²SCAN+U (U = 3 eV on Cu)", "before_relaxation": {"source": "a calculated one from the Materials Project", "space_group": "C2/c", "cell": {"a": 18.224, "b": 8.268, "c": 10.551, "beta": 124.26}, "sites": [["Pb", "4e", 0, 0.3521, 0.25], ["Pb", "8f", 0.1866, 0.0306, 0.4389], ["Cu", "4a", 0, 0, 0], ["Ge", "4e", 0, 0.7843, 0.25], ["Ge", "8f", 0.1236, 0.2951, 0.6546], ["Ge", "8f", 0.1625, 0.3176, 0.1344], ["O", "8f", 0.0553, 0.3825, 0.7073], ["O", "8f", 0.0642, 0.0682, 0.7127], ["O", "8f", 0.0766, 0.1726, 0.4867], ["O", "8f", 0.0978, 0.1947, 0.9702], ["O", "8f", 0.1527, 0.275, 0.2858], ["O", "8f", 0.1529, 0.4715, 0.5863], ["O", "8f", 0.2271, 0.2249, 0.8197]]}}, "values": {"formation_energy_eV_per_atom": -1.703, "energy_above_hull_meV_per_atom": 0, "band_gap_eV": 2.38, "gap_is_direct": false, "least_direct_gap_eV": 2.61, "density_g_per_cm3": 6.67, "volume_Å3_per_atom": 13.77, "magnetic_order": "ferromagnetic", "kind_of_order_is_decided_in_this_method": false, "net_moment_μB_per_formula_unit": 1.0, "formation_energy_with_spin_orbit_eV_per_atom": -1.66, "band_gap_with_spin_orbit_eV": 2.34, "dimensions_of_bonding": 3, "is_polar": false, "nearest_neighbours_Å": {"Ge–O": 1.72, "Cu–O": 1.92, "Pb–O": 2.27}, "neighbours": {"Pb1": "6 O (2 at 2.52, 2 at 2.55 and 2 at 2.62 Å)", "Pb2": "5 O at 2.27 to 2.75 Å [1 more O at 3.05 Å]", "Cu": "6 O (2 at 1.92, 2 at 2.03 and 2 at 2.51 Å)", "Ge1": "6 O (2 at 1.85, 2 at 1.88 and 2 at 1.95 Å) [GeO₆ octahedron, angles 86 to 98°]", "Ge2": "5 O (4 at 1.75 to 1.80 and 1 at 2.43 Å) [GeO₄ tetrahedron, angles 99 to 120°]", "Ge3": "4 O at 1.72 to 1.79 Å [GeO₄ tetrahedron, angles 100 to 114°]", "O1": "2 Ge at 1.75 and 1.88 Å (111° apart) and 1 Pb at 2.55 Å", "O2": "2 Ge at 1.85 and 2.43 Å, 1 Cu at 1.92 Å and 1 Pb at 2.27 Å", "O3": "1 Ge at 1.76 Å, 1 Cu at 2.03 Å (Ge–O–Cu 108°) and 2 Pb at 2.52 and 2.55 Å", "O4": "2 Ge at 1.74 and 1.95 Å (140° apart), 1 Cu at 2.51 Å and 1 Pb at 2.59 Å", "O5": "1 Ge at 1.72 Å and 2 Pb at 2.40 and 2.62 Å", "O6": "2 Ge at 1.77 and 1.80 Å (132° apart)", "O7": "2 Ge at 1.77 and 1.79 Å (137° apart) and 1 Pb at 2.75 Å"}, "shortest_distances_of_other_pairs_Å": {"Ge–Ge": 2.99, "Cu–Ge": 3.06, "Pb–Ge": 3.42, "Pb–Cu": 3.75, "Pb–Pb": 3.81}, "lowest_mixture_of_other_formulas": [{"formula": "PbGeO3", "space_group": "R-3", "share_of_atoms": 0.652, "formation_energy_eV_per_atom": -1.736, "structure_is_from": "the Materials Project"}, {"formula": "GeO2", "space_group": "P4_2/mnm", "share_of_atoms": 0.261, "formation_energy_eV_per_atom": -1.917, "structure_is_from": "the Materials Project"}, {"formula": "CuO", "space_group": "C2/c", "share_of_atoms": 0.087, "formation_energy_eV_per_atom": -0.813, "structure_is_from": "the Materials Project"}], "energy_above_that_mixture_meV_per_atom": 0}, "notes_on_the_results": {"notes": ["The lowest orders that were compared lie within 1 meV per magnetic atom of each other, so in this method the crystal would order only below about 10 K, if at all, unless other pairs of spins couple more strongly.", "Through its 6 O, Pb1 shares edges with 2 Pb and 1 Ge, and corners with 2 Cu and 6 Ge. Through its 5 O, Pb2 shares edges with 1 Pb, 1 Cu and 2 Ge, and corners with 1 Cu and 4 Ge. Through its 6 O, Cu shares edges with 2 Pb and 4 Ge, and corners with 4 Pb and 2 Ge. Through its 6 O, Ge1 shares edges with 3 Pb, 2 Cu and 2 Ge, and corners with 2 Ge (Ge–O–Ge 140°). Through its 5 O, Ge2 shares edges with 1 Pb, 1 Cu and 1 Ge, and corners with 3 Pb and 2 Ge (Ge–O–Ge 132 to 137°). Through its 4 O, Ge3 shares corners with 4 Pb, 1 Cu and 3 Ge (Ge–O–Ge 132 to 140°).", "The relaxed crystal is itself among the listed phases, one from the Materials Project, and the Materials Project or the COD lists a sample in its space group.", "The magnetic order is undecided, since the lowest states are too close to rank with confidence.", "The gap depends on the order: in r²SCAN+U and on the same k-points, another state, with opposed spins and no net moment, has a gap that is 0.09 eV wider.", "Occupations of the d shells' natural orbitals, out of 1 for each spin, with U = 3 eV on Cu: Cu, majority 1.00 × 3, 0.99 × 2 and minority 1.00 × 3, 0.99, 0.32.", "The electrons with a U may settle in several states, and this is the lowest that a search found in this cell.", "The band gap runs from the top of the valence bands at Γ in the majority spin to the bottom of the conduction bands at the zone-boundary point k = (1, 0, 0) in the other. The least direct gap within one spin lies at Γ. Here k is in the reciprocal axes of the conventional cell."]}, "run_times": {"relaxation_and_ground_state": ["The learned potential PET-MAD, first guess at the structure, which DFT may not use (46 atoms): 15 s on 4 vCPUs (AMD EPYC).", "r²SCAN+U single point, 16 runs (spin-polarised): from 14 s (46 atoms, 16 k-points) to 70 s (46 atoms, 72 k-points) on 16 vCPUs, summing to 9.0 min.", "r²SCAN+U single point (46 atoms, 16 k-points, light settings): 29 s on 4 vCPUs (AMD EPYC).", "r²SCAN+U search for the lowest filling of the orbitals, 2 runs (46 atoms, 9 k-points, spin-polarised, light settings): 31 s to 1.8 min each on 16 vCPUs.", "r²SCAN+U relaxation (46 atoms, 16 k-points, spin-polarised, 6 steps): 53 s on 16 vCPUs (Intel Xeon).", "r²SCAN+U single point with band energies, 3 runs (46 atoms, spin-polarised): from 30 s (16 k-points, bands at 16 k-points) to 80 s (72 k-points, bands at 38 k-points) on 16 vCPUs, summing to 3.1 min.", "r²SCAN+U+SOC single point with band energies (46 atoms, 16 k-points, bands at 16 k-points): 99 s on 16 vCPUs (AMD EPYC).", "Together these used 4.6 vCPU-hours."]}}